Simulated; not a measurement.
{"material": "A free film of monoclinic (P2₁/c) HfO2 with (001) faces, 6 layers of cations thick, at its crystal's own lattice, with 1 × (H2O taken up) on each face of the cell", "series": ["A free film of monoclinic (P2₁/c) HfO2 with (001) faces, 6 layers of cations thick, at its crystal's own lattice, with both faces ended alike. What changes is the ending.", "A free film of a compound in the phase monoclinic (P2₁/c) with (001) faces, 6 layers of cations thick, at its crystal's own lattice, with 1 × (H2O taken up) on each face of the cell. What changes is the compound.", "A free film of monoclinic (P2₁/c) HfO2 with (001) faces, 6 layers of cations thick, at its crystal's own lattice, with n × (H2O taken up) on each face of the cell. What changes is the number n.", "A free film of HfO2 with faces that come from the fluorite cube's {100}, 6 layers of cations thick, at its crystal's own lattice, with 1 × (H2O taken up) on each face of the cell. What changes is the phase and its face."], "method": "Plane-wave PAW DFT in VASP 6.6.1, with static nuclei and a 600 eV cutoff, on a neutral periodic film of Hf12O26H4 with 14 Å of vacuum and a dipole correction. It was cut from the crystal's r²SCAN+rVV10 structure (indexed on a cell of 5.087, 5.183 and 5.249 Å at 90.0°, 99.3° and 90.0°), with a face of 5.087 × 5.183 Å at 90.0°. Energies are on a 2×2 k-mesh that is shifted off Γ. Levels are on a 2×2 one with Γ, which can miss a band's edge, and so are HSE06's energies, as differences from r²SCAN+rVV10's. One-shot HSE06 is HSE06's energy and levels on r²SCAN+rVV10's orbitals, without self-consistency. There is no vibrational energy, substrate or electrode. The learned potential PET-MAD, with an electrostatic term of ours, relaxed 453 arrangements of a face on 1 cut of the crystal, with the inside held, and then 48 whole films. With its steps, r²SCAN+rVV10 relaxed 3 structures, and this is the lowest that keeps the phase. The others ended +0.03 and +0.04 eV from it. No larger cell was searched, and no other phase unless the film fell into it. Every atom was free, with no symmetry. The other functionals' values are single points on that structure and on its crystal's. By our own marks, a film keeps its phase if at most a twentieth of its middle layers' bonds break, as few are new, and as vectors they lie within 0.42 Å of the crystal's on average. A bond that moves by over 1.2 Å counts as broken.", "known_errors": ["r²SCAN+rVV10's adsorption energies of water, with no vibrations, against 10 heats measured on oxides' powders: 39% off on average (our mark is 25%), and 10 are too large in size; the changes between them are 59% off (mark 50%), and 26 of 33 go the right way. This missed our marks.", "r²SCAN+rVV10's adsorption energies of water and ammonia, with no vibrations, against 6 from thermal desorption off single faces of TiO2 and MgO: 24% off on average (our mark is 25%), and 5 are too large in size; the changes between them are 40% off (mark 50%), and 6 of 6 go the right way. This met our marks.", "r²SCAN+rVV10's surface energies with water, against 7 measured on powders: 62% off on average (our mark is 25%), and 0 are too large in size; the changes between them are 92% off (mark 50%), and 13 of 17 go the right way. This missed our marks.", "The crystals' ionisation energies in HSE06, one-shot or self-consistent, against 9 from photoemission on oxides and GaN: 7% off on average (our mark is 10%), and 3 are too large in size; the changes between them are 71% off (mark 50%), and 24 of 27 go the right way. This missed our marks.", "A search with twice the effort, from another seed, found a lower form, by over 0.02 J/m², in 3 of 34 films with an ending or moved ions that keep their phase. The largest gain was 0.09 J/m², or 8% of their mean surface energy.", "The records give the forms so found, but a film with no such start may have missed as much.", "With hydrogen on the faces, the levels depend on which of several nearly tied arrangements is lowest. In 33 of our first 94 watered films with several forms, those within 0.1 eV of each other differed by over 0.5 eV in the vacuum's step, and by up to 1.9 eV, or 30% of an ionisation energy.", "In PBEsol, Quantum ESPRESSO's energies for each area differ from VASP's by 1.1% on average, in 82 of our bare films.", "On average over the 348 of our bare HfO2 films that had both, one-shot HSE06 differs from self-consistent HSE06 by 0.3% in the energy for each area, +0.05 eV (+0.6%) in the ionisation energy and +0.13 eV (+2.5%) in the gap.", "Another code, our DFT code, with its own PAW files, puts the polar, antipolar and tetragonal crystals' r²SCAN+rVV10 energies over the monoclinic's within 2.1 meV per cation of VASP's, and within 3.5%."], "thickness_at_the_crystal's_density_nm": 1.55, "r²SCAN+rVV10_phase": "Of the 42 bonds that its middle has as cut, it has broken 0, and it has made 0 new. As vectors they lie 0.04 Å from the crystal's. The coordination there is 6.7. So it keeps its phase.", "energies": {"about": "The film's energy over that of its crystal and the gases, for the area of its two faces, so it's their mean. The cell takes up 2 H2O, as free molecules at 0 K.", "surface_energy_J_per_m2": {"r²SCAN+rVV10": 0.626, "r²SCAN": 0.476, "PBEsol": 0.425, "LDA": 0.391, "one-shot HSE06": 0.463, "HSE06": 0.458, "spread_as_percent_of_the_main_value": 38}, "the_compound's_usual_phase": "monoclinic (P2₁/c)", "the_film's_energy_over_that_phase's_crystal_and_the_gases_meV_per_cation": {"r²SCAN+rVV10": 171.7, "r²SCAN": 130.6, "PBEsol": 116.6, "LDA": 107.1, "one-shot HSE06": 126.9, "HSE06": 125.7}, "coverage": "3.79 × (H2O taken up) per nm²", "energy_of_the_change_from_the_bare_film_eV": {"for": "each (H2O taken up)", "r²SCAN+rVV10": -2.316, "r²SCAN": -2.125, "PBEsol": -2.097, "LDA": -2.629, "one-shot HSE06": -1.899, "HSE06": -1.898, "methods_agree_on_the_sign": "yes"}}, "r²SCAN+rVV10_stress": {"about": "The film's stress beyond its crystal's, as the mean of its two faces. It's positive where a face would shrink, and x is along the cell's first axis.", "surface_stress_N_per_m": {"xx": 0.44, "yy": 1.52, "xy": 0.75}}, "levels_eV": {"the_top's_vacuum_over_the_bottom's": {"r²SCAN+rVV10": 0.0, "r²SCAN": 0.0, "PBEsol": 0.0, "LDA": 0.0, "HSE06": 0.0}, "about_the_edges": "Against the vacuum beside each face. The film's own edges are its last filled and first empty levels, wherever in the film they lie. The crystal's edges are those of the bulk, placed by the mean potential at the middle layers' cations, so they leave out surface states and confinement.", "the_film's_own_edges": {"r²SCAN+rVV10": {"top": {"ionisation_energy": 7.12, "electron_affinity": 2.46}, "bottom": {"ionisation_energy": 7.12, "electron_affinity": 2.46}, "gap": 4.66}, "one-shot HSE06": {"top": {"ionisation_energy": 7.89, "electron_affinity": 1.99}, "bottom": {"ionisation_energy": 7.89, "electron_affinity": 1.99}, "gap": 5.9}, "HSE06": {"top": {"ionisation_energy": 7.87, "electron_affinity": 2.08}, "bottom": {"ionisation_energy": 7.87, "electron_affinity": 2.08}, "gap": 5.79}}, "the_crystal's_edges": {"r²SCAN+rVV10": {"top": {"ionisation_energy": 7.11, "electron_affinity": 2.56}, "bottom": {"ionisation_energy": 7.11, "electron_affinity": 2.56}, "gap": 4.55}, "one-shot HSE06": {"top": {"ionisation_energy": 7.85, "electron_affinity": 2.09}, "bottom": {"ionisation_energy": 7.85, "electron_affinity": 2.09}, "gap": 5.76}, "HSE06": {"top": {"ionisation_energy": 7.84, "electron_affinity": 2.18}, "bottom": {"ionisation_energy": 7.84, "electron_affinity": 2.18}, "gap": 5.66}}, "change_in_the_crystal's_ionisation_energy_from_the_bare_film_as_the_faces'_mean": {"r²SCAN+rVV10": -0.67, "one-shot HSE06": -0.67, "HSE06": -0.66, "methods_agree_on_the_sign": "yes"}}, "r²SCAN+rVV10_structure": {"about": "Coordinations are Hoppe's effective ones, with their weighted bond lengths. An anion's charge is Bader's, with its hydrogens'. A face's anions are those down to 1.2 Å under its outer layer of cations.", "space_group_within_0.05_A": "P-1", "its_cut_leaves_two_like_faces": true, "the_crystal": {"coordination": 6.8, "bond_A": 2.125, "bader_charge_e": 2.65, "anions": ["4 O on 3 cations at 2.08 Å, -1.30 e", "4 O on 4 cations at 2.19 Å, -1.35 e"]}, "layers_of_cations_from_the_top": {"coordination": [6.2, 6.7, 6.7, 6.7, 6.7, 6.2], "bond_A": [2.11, 2.123, 2.125, 2.125, 2.123, 2.109], "bader_charge_e": [2.63, 2.65, 2.65, 2.65, 2.65, 2.63]}, "spacings_between_them_A": [2.609, 2.601, 2.603, 2.601, 2.609], "their_changes_from_the_crystal's_percent": [0.7, 0.4, 0.5, 0.4, 0.7], "each_face's_anions_and_any_foreign_ones_inside": {"top": ["1 O on 2 cations at 1.99 Å, -1.25 e", "1 O on 3 cations at 2.11 Å, -1.32 e", "2 OH on 2 cations at 2.16 Å, -0.68 e"], "bottom": ["1 O on 2 cations at 1.99 Å, -1.25 e", "1 O on 3 cations at 2.11 Å, -1.32 e", "2 OH on 2 cations at 2.16 Å, -0.68 e"]}, "cell_A": [[5.087, 0.0, 0.0], [0.0, 5.183, 0.0], [0.0, 0.0, 30.6]], "fractional_positions": {"H": "0.5169 0.3863 0.7714; 0.0584 0.0295 0.7480; 0.1126 0.9765 0.2520; 0.6541 0.6197 0.2286", "O": "0.4146 0.2608 0.7558; 0.3087 0.7530 0.7475; 0.9370 0.1493 0.7335; 0.8186 0.6587 0.7005; 0.4633 0.2398 0.6723; 0.3704 0.7547 0.6645; 0.0124 0.3332 0.6454; 0.9023 0.8374 0.6124; 0.5517 0.2627 0.5884; 0.4527 0.7458 0.5809; 0.0972 0.1696 0.5586; 0.9877 0.6681 0.5268; 0.6348 0.2450 0.5037; 0.5362 0.7617 0.4963; 0.1834 0.3386 0.4732; 0.0737 0.8370 0.4414; 0.7184 0.2607 0.4191; 0.6193 0.7437 0.4116; 0.2687 0.1689 0.3876; 0.1586 0.6730 0.3546; 0.8006 0.2514 0.3354; 0.7077 0.7662 0.3277; 0.3523 0.3473 0.2995; 0.2340 0.8566 0.2665; 0.8621 0.2530 0.2525; 0.7564 0.7452 0.2442", "Hf": "0.5750 0.9602 0.7169; 0.1692 0.4701 0.7087; 0.6805 0.5399 0.6350; 0.2411 0.0459 0.6201; 0.7580 0.9607 0.5496; 0.3277 0.4625 0.5354; 0.8433 0.5440 0.4646; 0.4130 0.0459 0.4504; 0.9299 0.9604 0.3799; 0.4905 0.4664 0.3650; 0.0018 0.5359 0.2913; 0.5960 0.0458 0.2831"}}, "run_times": ["a crystal's r²SCAN+rVV10 relaxation in VASP, with steps from PET-MAD (12 atoms): 473 s on 16 vCPUs (AMD EPYC).", "a search of the faces with the learned potential PET-MAD, 5 runs (36 to 42 atoms): 132 to 230 s each on 16 vCPUs (AMD EPYC, Intel Xeon).", "a film's r²SCAN+rVV10 relaxation in VASP, with steps from PET-MAD, 4 runs (36 to 42 atoms): 475 to 693 s each on 16 vCPUs (AMD EPYC).", "relaxations with the learned potential PET-MAD, 2 runs (36 to 42 atoms): 25 to 30 s each on 8 vCPUs (AMD EPYC, Intel Xeon).", "a film's single points in VASP, in r²SCAN+rVV10, r²SCAN, PBEsol and the LDA, with Bader's charges by critic2, 2 runs (36 to 42 atoms): 559 to 585 s each on 16 vCPUs (AMD EPYC).", "a film's one-shot HSE06 single point in VASP, after one in r²SCAN+rVV10, 2 runs (36 to 42 atoms): 265 to 427 s each on 16 vCPUs (AMD EPYC).", "a film's HSE06 single point in VASP, after one in r²SCAN+rVV10, 2 runs (36 to 42 atoms): 1,629 to 2,776 s each on 32 vCPUs (AMD EPYC, Intel Xeon).", "a crystal's single points in VASP, in r²SCAN+rVV10, r²SCAN, PBEsol and the LDA, with Bader's charges by critic2 (12 atoms): 188 s on 8 vCPUs (AMD EPYC).", "a crystal's one-shot HSE06 single point in VASP, after one in r²SCAN+rVV10, 2 runs (12 atoms): 135 to 137 s each on 8 vCPUs (AMD EPYC).", "a crystal's HSE06 single point in VASP, after one in r²SCAN+rVV10 (12 atoms): 495 s on 16 vCPUs (AMD EPYC).", "a crystal's single points in VASP, in r²SCAN+rVV10, r²SCAN, PBEsol and the LDA, with Bader's charges by critic2 (12 atoms): 176 s on 16 vCPUs (AMD EPYC).", "a crystal's HSE06 single point in VASP, after one in r²SCAN+rVV10 (12 atoms): 583 s on 32 vCPUs (AMD EPYC).", "a film's r²SCAN+rVV10 single point in VASP, as a triplet (36 atoms): 934 s on 16 vCPUs (AMD EPYC).", "a molecule's r²SCAN+rVV10 relaxation in VASP, and its single points in the other functionals (3 atoms): 457 s on 16 vCPUs (AMD EPYC)."]}